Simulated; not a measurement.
{"formula": "Sc2NiZn", "space_group": "P4/mmm", "property": "relaxed structure and formation energy", "method": {"name": "r²SCAN", "program": "dft", "known_error": "On alloys and other crystals with few anions or none in our tests, it missed measured formation enthalpies by 0.05 eV per atom and volumes by 1.5% on average. Its competing phases and elements may have used any of our builds. Put on one zero, their energies agreed within 0.13 meV per atom in nine of ten, but about one magnetic run in fifty ended in another state."}, "notes": ["A learned potential took the relaxation's first steps, and DFT finished it. No distortion of lower symmetry was looked for, except any that an order of spins or orbitals brings, so the crystal may be unstable against one.", "The hull is built from a list of measured and predicted phases of these elements, in the same method. Most of those were relaxed by a learned potential and then loosely by DFT, which in a few left the potential's cell as it was.", "In our tests the cohesive energies of 22 transition metals missed by 0.4 eV per atom on average, and a compound carries its elements' errors in proportion.", "The states at the Fermi level are averaged over about 0.1 eV.", "The formation energy is relative to hcp Sc (ferromagnetic in r²SCAN, unlike the real metal; the moments lower that metal by about 40 meV per Sc atom), ferromagnetic fcc Ni and hcp Zn."], "structure": {"cell": {"a": 4.562, "c": 3.259}, "sites": [["Sc", "2e", 0, 0.5, 0.5], ["Ni", "1a", 0, 0, 0], ["Zn", "1c", 0.5, 0.5, 0]], "relaxed_in": "r²SCAN", "before_relaxation": {"source": "a calculated one from the Alexandria database", "space_group": "P4/mmm", "cell": {"a": 4.595, "c": 3.28}, "sites": [["Sc", "2e", 0, 0.5, 0.5], ["Ni", "1a", 0, 0, 0], ["Zn", "1c", 0.5, 0.5, 0]]}}, "values": {"formation_energy_eV_per_atom": -0.408, "energy_above_hull_meV_per_atom": 30, "cohesive_energy_eV_per_atom": 3.95, "band_gap_eV": 0.0, "states_at_fermi_level_per_eV_per_atom": 0.68, "unenhanced_sommerfeld_coefficient_mJ_per_K2_per_mol_of_atoms": 1.6, "density_g_per_cm3": 5.24, "volume_Å3_per_atom": 16.96, "magnetic_order": "none", "dimensions_of_bonding": 3, "is_polar": false, "nearest_neighbours_Å": {"Sc–Ni": 2.8, "Sc–Zn": 2.8}, "neighbours": {"Sc": "4 Ni at 2.80 Å, 4 Zn at 2.80 Å and 6 Sc (4 at 3.23 and 2 at 3.26 Å)", "Ni": "8 Sc at 2.80 Å, 4 Zn at 3.23 Å and 2 Ni at 3.26 Å", "Zn": "8 Sc at 2.80 Å, 4 Ni at 3.23 Å and 2 Zn at 3.26 Å"}, "lowest_mixture_of_other_formulas": [{"formula": "Sc3Ni2Zn", "space_group": "P4/mmm", "share_of_atoms": 0.75, "formation_energy_eV_per_atom": -0.447, "structure_is_from": "Alexandria"}, {"formula": "ScZn", "space_group": "Pm-3m", "share_of_atoms": 0.25, "formation_energy_eV_per_atom": -0.407, "structure_is_from": "the Materials Project"}], "energy_above_that_mixture_meV_per_atom": 29}, "notes_on_the_results": {"notes": ["The crystal lies 30 meV per atom above another structure of this formula, one from Alexandria in space group P4/mmm too but with its atoms arranged differently. That structure has a formation energy of −0.438 eV per atom and 17.0 Å³ per atom, and is listed with 4 atoms in its primitive cell. On its own mesh of k-points, that structure's gap is zero in r²SCAN.", "No lower state came from starting with parallel or opposed spins."]}, "run_times": {"relaxation_and_ground_state": ["The learned potential PET-OMat, first guess at the structure, which DFT may not use (4 atoms): 12 s on 4 vCPUs (AMD EPYC).", "r²SCAN single point, 10 runs: from 5 s (4 atoms, 175 k-points, spin-polarised) to 25 s (8 atoms, 224 k-points, spin-polarised, light settings) on 4 vCPUs, summing to 2.2 min.", "r²SCAN relaxation (4 atoms, 512 k-points, 5 steps): 9 s on 4 vCPUs (Intel Xeon).", "r²SCAN relaxation (4 atoms, 3,146 k-points, 5 steps): 9 s on 16 vCPUs (Intel Xeon).", "r²SCAN single point with band energies (4 atoms, 648 k-points, bands at 273 k-points): 9 s on 4 vCPUs (Intel Xeon).", "Together these used 13 vCPU-minutes."]}}